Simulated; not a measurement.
{"formula": "RbKSn2Sb2", "space_group": "P3m1", "property": "spin–orbit splittings at the band edges", "method": {"name": "r²SCAN with spin–orbit coupling", "program": "dft", "known_error": "In our tests on 11 semiconductors with no atom heavier than tellurium, r²SCAN's split-off energies were typically 5% under the measured ones (in Carrier and Wei, arXiv:cond-mat/0403409), while its gaps are usually too narrow, and its spin splittings have had only one test against measurement (Sakano et al., arXiv:1205.3005)."}, "notes": ["The bands, and so the gap, were made self-consistent with spin–orbit coupling, with no atom moved.", "Coordinates of k are in the reciprocal axes of the conventional cell.", "The remaining notes are on the crystal's structure and ground state.", "Without spin–orbit coupling, a narrow gap in r²SCAN+rVV10 of a compound of Sb, Te, Hg or Tl can be too wide as well as too narrow.", "With spin–orbit coupling a gap in r²SCAN+rVV10 is usually too narrow, so it needn't be nearer the real one than the gap without."], "structure": {"cell": {"a": 4.4, "c": 13.259}, "sites": [["Rb", "1a", 0, 0, 0], ["K", "1b", "1/3", "2/3", 0.5003], ["Sn", "1c", "2/3", "1/3", 0.2091], ["Sn", "1c", "2/3", "1/3", 0.6963], ["Sb", "1a", 0, 0, 0.3158], ["Sb", "1b", "1/3", "2/3", 0.803]], "relaxed_in": "r²SCAN+rVV10", "starting_structure": "a calculated one from the Open Quantum Materials Database"}, "values": {"r²SCAN_gap_without_the_coupling_eV": 0.58, "r²SCAN_gap_with_the_coupling_eV": 0.46, "valence_top_at": "near k = (0.02, 0.02, 0)", "conduction_bottom_at": "near k = (0.01, 0, 0)", "valence_spin_splitting_meV": 110, "conduction_spin_splitting_meV": 13, "conduction_spin_splitting_coefficient_α_eV_Å": 0.75}, "ground_state": {"method": "r²SCAN+rVV10", "program": "dft", "energy_above_hull_meV_per_atom": 0, "magnetic_order": "none"}, "notes_on_the_results": {"notes": ["Without the coupling, neither edge is a threefold level that lies clear of the other bands, so no split-off energy is given.", "Spins at the valence edge: the band's two branches lie 105 meV apart. The edge lies 0.060 Å⁻¹ from Γ, where time reversal makes them meet, and 58 meV higher than the band there. The mean of the two branches is higher at the edge too, and without the coupling the edge already lies 0.07 Å⁻¹ from Γ. So it has been moved by something besides the splitting, and no linear coefficient describes it. Close to Γ the band's branches part by 2αk, with α of 1.45 eV Å across [0 0 1] and next to nothing along it, which doesn't count as the edge's.", "Spins at the conduction edge: the band's two branches lie 13 meV apart. The edge lies 0.009 Å⁻¹ from Γ, where time reversal makes them meet, and 3.0 meV lower than the band there. Near Γ they part by 2αk, with a linear coefficient α of 0.75 eV Å across [0 0 1] and next to nothing along it. The spins circle round the point at right angles to k, in Rashba's pattern. Their component along any one axis makes up at most 50% of their squared length, with each direction of k weighted by its splitting squared. Rashba's pattern makes up 100% of the spins' squared length, with the same weights."]}, "run_times": {"this_property": ["r²SCAN single point, 2 runs (6 atoms): 10 s (54 k-points) and 13 s (225 k-points) on 4 vCPUs (Intel Xeon).", "r²SCAN single point with band energies, 4 runs (6 atoms, 144 k-points): from 12 s (bands at 5 k-points) to 40 s (bands at 69 k-points) on 4 vCPUs (Intel Xeon), summing to 84 s.", "r²SCAN+SOC single point with band energies (6 atoms, 72 k-points, with a search for the band edges over many further k-points): 27 s on 16 vCPUs (Intel Xeon).", "Together these used 14 vCPU-minutes."]}}